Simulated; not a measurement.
{"formula": "C12H10N2O5Pb", "space_group": "Cc", "property": "orbital make-up of the electronic states", "method": {"name": "r²SCAN+rVV10, with Löwdin's projections of the states", "program": "our DFT code", "known_error": "In our tests on 61 crystals, our DFT code and VASP agreed within 0.05 eV on a centre and 1 point on a share nine times in ten, but another choice of orbitals often changes a share by 10 to 60% of itself, and typically moves a centre by 0.1 eV, or by 0.3 for an early metal's d and 0.7 for a metal's p."}, "notes": ["Our DFT code projects the states on free atoms' orbitals, made orthogonal by Löwdin's method, and our own script averages over energy, so counts and shares are approximate.", "A shell's centre is the mean energy of the middle 80% of its filled states, over all its element's atoms, and its marks are the means around their 10% and 90% points. Its count includes its share of the bonds, so a formally empty shell has one too.", "Energies are from the valence-band top, and states are counted down to −12 eV, or −17 for Pb 6s. A shell may have gaps between its marks, so its centre is a mean and needn't be a level. Weight in a distant band can pull a mark far out, and the centre too.", "The shares of the highest filled and the lowest empty state are means over any states that are degenerate with them. Those within 0.3 eV can differ, since a flatter band nearby can outweigh that state.", "The rest of the states lies in shells that aren't named, such as most elements' outer s, or in no orbital, as between the atoms.", "These states are calculated without spin–orbit coupling, which would split Pb 6p.", "The remaining notes are on the crystal's structure and ground state.", "The gap in r²SCAN+rVV10 is typically 20 to 30% too narrow, by our tests."], "caution": "Some of these results are doubtful; see the notes after them.", "values": {"filled_shells": {"N 2p": {"electrons_per_atom": 3.6, "centre_eV": -3.87, "lower_mark_eV": -9.5, "upper_mark_eV": -0.8}, "H 1s": {"electrons_per_atom": 0.6, "centre_eV": -5.85, "lower_mark_eV": -9.8, "upper_mark_eV": -2.9}, "Pb 6s": {"electrons_per_atom": 1.9, "centre_eV": -4.82, "lower_mark_eV": -7.7, "upper_mark_eV": -0.1}, "Pb 6p": {"electrons_per_atom": 0.9, "centre_eV": -2.86, "lower_mark_eV": -6.7, "upper_mark_eV": -0.6}, "C 2p": {"electrons_per_atom": 2.7, "centre_eV": -4.98, "lower_mark_eV": -10.0, "upper_mark_eV": -1.1}, "O 2p": {"electrons_per_atom": 4.8, "centre_eV": -3.06, "lower_mark_eV": -6.9, "upper_mark_eV": -0.6}}, "shares_within_0.3_eV_of_the_valence_band_top_percent": {"O 2p": 52, "Pb 6s": 20, "C 2p": 10, "N 2p": 8, "Pb 6p": 4, "H 1s": 2, "the rest": 5}, "shares_within_0.3_eV_of_the_conduction_band_bottom_percent": {"C 2p": 62, "N 2p": 20, "O 2p": 13, "Pb 6p": 1, "the rest": 4}, "shares_of_the_highest_filled_state_percent": {"O 2p": 48, "Pb 6s": 18, "C 2p": 12, "N 2p": 9, "Pb 6p": 4, "H 1s": 2, "the rest": 6}, "shares_of_the_lowest_empty_state_percent": {"C 2p": 61, "N 2p": 19, "O 2p": 13, "Pb 6p": 3, "the rest": 4}}, "structure": {"cell": {"a": 10.521, "b": 18.333, "c": 7.085, "beta": 111.18}, "sites": [["N", "4a", 0, 0.0209, 0], ["N", "4a", -0.0217, 0.3271, 0.5323], ["H", "4a", 0.018, 0.1331, 1.003], ["H", "4a", 0.0233, 0.2685, 0.7965], ["H", "4a", 0.0787, 0.2905, 0.1437], ["H", "4a", 0.1435, 0.0199, 0.702], ["H", "4a", 0.1647, 0.1766, 0.7078], ["H", "4a", 0.2297, 0.0787, 0.6473], ["H", "4a", 0.2306, 0.4217, 0.7109], ["H", "4a", 0.2899, 0.3463, 0.2343], ["H", "4a", 0.4654, 0.4103, 0.9709], ["H", "4a", 0.4453, 0.1208, 0.7603], ["Pb", "4a", 0.3646, 0.0718, 0.165], ["C", "4a", -0.0065, 0.3329, 0.3536], ["C", "4a", 0.038, 0.2712, 0.653], ["C", "4a", 0.0682, 0.2832, 0.2888], ["C", "4a", 0.1036, 0.4532, 0.0427], ["C", "4a", 0.1168, 0.2198, 0.6021], ["C", "4a", 0.1328, 0.2258, 0.4158], ["C", "4a", 0.2182, 0.1729, 0.3497], ["C", "4a", 0.2416, 0.4613, 0.2056], ["C", "4a", 0.2919, 0.4695, 0.772], ["C", "4a", 0.324, 0.401, 0.287], ["C", "4a", 0.4219, 0.4635, 0.917], ["C", "4a", 0.4512, 0.4125, 0.4349], ["O", "4a", 0.0244, 0.4927, 0.5022], ["O", "4a", 0.0751, 0.3932, 0.9492], ["O", "4a", 0.2206, 0.0535, 0.7649], ["O", "4a", 0.2495, 0.1905, 0.2001], ["O", "4a", 0.2535, 0.1134, 0.4437]], "relaxed_in": "r²SCAN+rVV10", "starting_structure": "a measured one from the Crystallography Open Database"}, "ground_state": {"method": "r²SCAN+rVV10", "program": "our DFT code", "energy_above_hull_meV_per_atom": 186, "magnetic_order": "none"}, "notes_on_the_results": {"notes": ["What a shell has below the lowest energy that is counted, as in the 2s bands of N, O and F, is left out, so its count can be short. That limit may run through a band here, so the marks and centres of C 2p may depend on it."]}, "run_times": {"this_property": ["Our DFT code, r²SCAN+rVV10 single point with density of states (60 atoms, 4×4×4 k-mesh, 9×9×9 k-mesh for the density of states): 8.6 min on 16 vCPUs (AMD EPYC)."]}}